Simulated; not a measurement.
{"formula": "LiIn(IO3)4", "space_group": "P-1", "property": "refractive index and optical absorption", "method": {"name": "r²SCAN+rVV10 by independent particles, moved to HSE06's gap, without excitons, local fields, phonons or spin–orbit coupling", "program": "dft", "known_error": "In our tests on 54 crystals with direct gaps over 1.2 eV, it missed the refractive index measured below the gap by 3% on average, while Abbe numbers were about a quarter too high, and absorption near the edge was often only half the measured."}, "notes": ["Local fields would lower the index and the absorption most for light polarised perpendicular to its layers. In our tests on four layered semiconductors, that index less the one within the layers was 0.2 to 0.6 too high, so a large birefringence may be half the real one, and a small one many times too small or of the wrong sign. If p, d or f levels of I form a band edge, spin–orbit coupling mixes them, which can brighten a weak or forbidden transition, though not one that parity forbids, and can shrink the spread between polarisations.", "Coordinates of k are in the reciprocal axes of the conventional cell.", "The remaining notes are on the crystal's structure and ground state.", "The gap in r²SCAN+rVV10 is typically 20 to 30% too narrow, by our tests."], "caution": "Some of these results are doubtful; see the notes after them.", "values": {"refractive_index_at_long_wavelengths": 2.01, "electronic_permittivity": 4.04, "refractive_index_at_589_nm": 2.07, "refractive_index_at_589_nm_by_polarisation": {"at 33° from a": 1.97, "at 34° from c": 2.05, "at 3° from b": 2.17}, "birefringence_at_long_wavelengths": 0.184, "birefringence_at_589_nm": 0.205, "abbe_number": 26, "onset_of_direct_absorption_at_1_per_μm_eV": 4.72, "onset_above_band_gap_eV": 0.05, "onset_of_direct_absorption_at_10_per_μm_eV": 5.11, "direct_absorption_at_589_nm_per_μm": 0, "efficiency_of_an_ideal_solar_cell_0.5_μm_thick_by_direct_absorption_percent": 0.0}, "structure": {"cell": {"a": 4.829, "b": 6.463, "c": 8.531, "alpha": 85.91, "beta": 89.75, "gamma": 88.94}, "sites": [["Li", "1a", 0, 0, 0], ["In", "1c", 0, 0.5, 0], ["I", "2i", 0.013, 0.7988, 0.6577], ["I", "2i", 0.4913, 0.7227, 0.2625], ["O", "2i", 0.1436, 0.7661, 0.8626], ["O", "2i", 0.2097, 0.0327, 0.6043], ["O", "2i", 0.2441, 0.6144, 0.5727], ["O", "2i", 0.2536, 0.2665, 0.8962], ["O", "2i", 0.2827, 0.5123, 0.1913], ["O", "2i", 0.2788, 0.9384, 0.1878]], "relaxed_in": "r²SCAN+rVV10", "starting_structure": "a calculated one from the Materials Project"}, "ground_state": {"method": "r²SCAN+rVV10", "program": "dft", "energy_above_hull_meV_per_atom": 0, "magnetic_order": "none"}, "notes_on_the_results": {"notes": ["Every transition is moved up by 0.91 eV, which makes the least direct gap 4.68 eV, as in HSE06. That is also its band gap, to within 0.02 eV.", "The transition across r²SCAN+rVV10's least direct gap, at a point near k = (0.43, 0.43, −0.11), is weak: its Kane energy 2|p|²/m is 0.38 eV, as a mean over polarisations. The first transition at that point whose mean Kane energy is 1 eV or more lies 0.64 eV higher.", "Some polarisation reaches 1 per μm at 4.68 eV, and at 5.01 eV all of them do, a spread of 0.32 eV. The first polarisation lies at 25° from b and the last at 46° from a, 88° apart.", "Up to 12 eV, the mean ε₂, smoothed, has a peak of 6.7 at 6.3 eV.", "Spin–orbit coupling, which is left out, narrows the least direct gap by 0.06 eV, and may move the onsets by as much.", "The onsets share the error of HSE06's gap. In our tests on crystals other than halides to which it gave 4 to 6 eV, HSE06 missed 14 measured band gaps by 0.4 eV on average, nearly always too narrow, and 28 edges of absorption by as much, either way."]}, "run_times": {"this_property": ["HSE06 single point with band energies (18 atoms, 24 k-points, bands at 8 k-points): 30 s on 16 vCPUs (AMD EPYC).", "r²SCAN+rVV10 single point with independent-particle optics, 2 runs (18 atoms, 72 k-points): 22 s (1 k-point for the optics, 33 empty bands) and 3.3 min (57 empty bands) on 16 vCPUs (AMD EPYC).", "Together these used 67 vCPU-minutes."]}}